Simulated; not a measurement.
{"fragment": "CF3C(O)O", "formula": "C2O2F3", "covered_by": "F*, 8 in the cell, or 7.8 a nm²", "face": "Ir(111)", "about": "Part of a network of reactions for the thermal atomic layer deposition of Ir on itself. The slab was cut from the crystal at rev-vdW-DF2's lattice (a = 3.859 Å), and is 11.1 Å thick, with its lowest 67% of atoms held. In rev-vdW-DF2's tests of this slab with Cl, CO and an adatom, a finer k-mesh than the energies' moved an energy of adsorption by up to 0.02 eV (1.0%), a wider cell (where the site was the same) by 0.05 eV (2.3%), and more held layers by 0.06 eV (2.9%), where the percentages are of those energies' mean size.", "method": "Plane-wave PAW DFT in our DFT code. rev-vdW-DF2 made the structures and vibrations, from starts that learned potentials proposed, and r²SCAN+rVV10, optB88-vdW and RPBE are single points on those structures. optB88-vdW is close kin to rev-vdW-DF2, so their agreement shows little. RPBE has no dispersion, so it binds large fragments too weakly, to the slab and to each other. A star marks what is adsorbed. Energies are electronic, with no zero-point energy unless they say so. PET-MAD ran with D3 dispersion. The slab is Ir96, with its lowest 64 atoms held, in a cell of 1.03 nm² by 30 Å, with a dipole correction. Its k-mesh is 2×2 shifted for structures and 3×3 shifted for energies, which are extrapolated from a Gaussian smearing of 0.2 eV. Each energy had a search for lower electronic states. rev-vdW-DF2's also tested for a magnet, and the other methods have spin only where it found one. In a bond or a structure the slab's atoms are marked (s) and the layer's (l), and z is from the slab's highest atom under the layer alone. Atoms count as bonded within 1.22 times the sum of their covalent radii plus 0.1 Å, and hollows of different stacking aren't told apart. Wavenumbers are with the slab held still, so by the reduced mass the stretch of a bond to one of its atoms is too low, by up to about half where that atom is much the lighter. The layer is held still too, so the stretch of a heavy atom's bond to one of its light atoms can be several times too low. The layer's copies are spectators, and whatever the equation names is added to them. Every structure has that same count, which stay whole on the slab but are arranged anew, and its energy is taken against the layer alone, as its own search arranged it, which needn't be the lowest way. What is added can squeeze the spectators into the rest of a small cell, which can cost more than on a wide face at this coverage. Only a metal atom that is added, bare or in a complex, may bond to spectators, and not if one of its ligands is their like. Any other bond to one counts as another species, and so as another step. Whether such a layer would form, or last at a process's temperature, isn't tested here.", "the_layer_alone_in_rev-vdW-DF2": {"copies_by_their_bonds": {"F to 1 Ir": 8}}, "known_errors": ["Against 9 binding energies of H, O and small molecules on Ru, Rh and Ir, derived from measurements, the mean absolute error was 0.33 eV (29% of the mean size) in rev-vdW-DF2, 0.49 (43%) in r²SCAN+rVV10, 0.33 (29%) in optB88-vdW and 0.29 (25%) in RPBE. In rev-vdW-DF2, all of them were too strong. RPBE's error is mostly that of NH₃ and two alkanes, which it binds too weakly or not at all. In rev-vdW-DF2, 7 differences between them of over 0.2 eV (0.61 on average) were 25% off, and 100% had the right sign. So rev-vdW-DF2 missed our pass mark (0.2 eV and 25%, with differences under 50% off and 85% right in sign). Trends between faces are barely tested. No measured case had a halogen, a precursor or a large ligand, or was on Mo or a compound.", "That check is of clean faces. Among spectators only two values were checked, water's binding among O on Ru and CO's barrier to burning among O on Rh (with 0.44 of a layer, against the measured 0.5), and the mean absolute error was 0.18 eV (20% of the mean size) in rev-vdW-DF2, 0.33 (37%) in r²SCAN+rVV10, 0.18 (21%) in optB88-vdW and 0.27 (30%) in RPBE. These are too few for a pass.", "A lower arrangement may exist. A fragment that is no step's reactant has seldom had such a start.", "Of 161 random states and tops on covered faces, a search twice as long from another seed found one lower by over 0.1 eV for 29 (18%), by 1.12 eV at most, and only a higher one for 25. It found one for 1 of the 2 that had none.", "In 14 random cases with no spin in the narrower cells, VASP's r²SCAN+rVV10 gave the saddles' heights over their two ends within 0.008 eV of this program's on average (1.0% of their mean size), and 0.04 eV at worst."], "search": "The learned potential PET-MAD relaxed 72 starts, and then 32 changes to the lowest. Some were set aside, as it broke up (1 start); a spectator rose out of contact with the slab (1 start). Another learned potential relaxed the lowest again. DFT relaxed 3 of the proposed structures.", "reaction": "2 H2O(g) + 2 CH4(g) + 3 HF(g) → CF3C(O)O* + 7.5 H2(g)", "its_energy_eV": {"covered": {"rev-vdW-DF2": 3.56, "r²SCAN+rVV10": 3.59, "optB88-vdW": 3.34, "RPBE": 5.29, "range": "1.95 eV, 49% of their mean size (0.25 eV without RPBE)", "signs": "agree"}, "clean": {"rev-vdW-DF2": 3.76, "r²SCAN+rVV10": 3.84, "optB88-vdW": 3.56, "RPBE": 5.25}}, "rise_from_the_clean_face_eV": {"rev-vdW-DF2": -0.2, "r²SCAN+rVV10": -0.25, "optB88-vdW": -0.22, "RPBE": 0.04, "range": "0.29 eV, 163% of their mean size (0.05 eV without RPBE)", "signs": "differ, but only by RPBE's"}, "in_rev-vdW-DF2": {"bonded": "O to 1 Ir (×2)", "bonded_on_the_clean_face": "O to 1 Ir (×2)", "bonds_to_the_slab_Å": {"O1–Ir(s)": [2.06], "O3–Ir(s)": [2.06]}, "own_bonds_Å": {"O1–C2": 1.27, "C2–O3": 1.27, "C2–C4": 1.55, "C4–F5": 1.35, "C4–F6": 1.33, "C4–F7": 1.33}, "bader_charge_e": -0.37, "bader_charges_e": {"O1": -1.02, "C2": 1.61, "O3": -1.02, "C4": 1.87, "F5": -0.6, "F6": -0.61, "F7": -0.61}, "work_function_eV": {"the_layer_alone": 7.64, "with_it": 7.45}, "wavenumbers_cm-1": "19 27 63 143 164 180 198 292 338 491 500 507 611 710 720 843 1093 1156 1189 1365 1495", "to_the_nearest_spectators_Å": ["C2–F(l) 2.56", "O3–F(l) 2.90", "O1–F(l) 2.91"], "structure_Å": "O1 0.00 0.00 2.05; C2 -0.63 0.96 2.60; O3 -1.14 1.97 2.04; C4 -0.68 0.93 4.15; F5 0.44 1.56 4.60; F6 -1.75 1.58 4.60; F7 -0.68 -0.32 4.60; Ir(s) 0.10 -0.18 0.00; Ir(s) -1.24 2.15 -0.01; F(l) -2.74 -0.29 1.90; F(l) -2.59 4.48 1.90; F(l) 1.45 -2.52 1.91"}, "run_times": ["a search for a fragment's layers with the learned potential PET-MAD (118 atoms): 2,085 s on 16 vCPUs (AMD EPYC).", "anneals by molecular dynamics, and relaxations with a learned potential, and not DFT (104 atoms): 139 s on one shared H100.", "relaxations with a learned potential, and not DFT, 2 runs (104 to 111 atoms): 1 to 2 s each on one shared H100.", "rev-vdW-DF2 relaxation of a slab in our DFT code, 7 runs (104 to 111 atoms): 63 to 161 s each on 16 vCPUs (AMD EPYC, Intel Xeon).", "rev-vdW-DF2 single point on a slab in our DFT code, with a search for lower electronic states, 4 runs (104 to 111 atoms): 86 to 1,629 s each on 16 vCPUs (AMD EPYC, Intel Xeon).", "a search for a fragment's poses with the learned potential PET-MAD (103 atoms): 813 s on 16 vCPUs (AMD EPYC).", "a search for a fragment's poses among spectators with the learned potential PET-MAD (111 atoms): 492 s on 16 vCPUs (AMD EPYC).", "r²SCAN+rVV10 single point on a slab in our DFT code, with a search for lower electronic states, 2 runs (104 to 111 atoms): 298 to 1,278 s each on 16 vCPUs (AMD EPYC, Intel Xeon).", "optB88-vdW single point on a slab in our DFT code, with a search for lower electronic states, 2 runs (104 to 111 atoms): 108 to 207 s each on 16 vCPUs (Intel Xeon).", "RPBE single point on a slab in our DFT code, with a search for lower electronic states, 2 runs (104 to 111 atoms): 90 to 235 s each on 16 vCPUs (Intel Xeon).", "rev-vdW-DF2 force constants of an adsorbate by finite differences in our DFT code, 2 runs (111 atoms): 659 to 880 s each on 16 vCPUs (AMD EPYC, Intel Xeon)."]}